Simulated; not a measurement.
{"material": "amorphous Ge₂₄Sn₈Te₆₈", "family": "selector and phase-change alloys", "design": {"base": "Te", "second": "Ge", "second_percent": 24, "third": "Sn", "third_percent": 8, "fourth": null, "fourth_percent": 0}, "nominal_atomic_percent": {"Ge": 24.0, "Sn": 8.0, "Te": 68.0}, "method": "One cell of this glass, which learned potentials quenched from the melt and DFT then relaxed. One cell's values scatter about the glass's. The melts were cooled under a load, which was chosen to bring six trial glasses near their measured densities. So fast a quench leaves more disorder than a real glass has, and the composition may really crystallise or unmix. VASP then calculated the cells in r²SCAN+rVV10 at one k-point, without spin. A cell counts as relaxed if no force is over 0.15 eV/Å. A learned potential proposes how the ions follow a strain or a field, and directions in which it slides are pinned. That can leave one cell's modulus a fifth too high. The moduli are Voigt's averages, an upper bound. Neighbours are counted within 0.4 Å of the sum of their covalent radii but not across four-membered rings, and their means are over the atoms. The mean bond length averages each kind of bond's median. The formation energy is from the elements' crystals and molecules, whose runs had their own cutoff and k-meshes, with no correction. The electrons' responses are plain r²SCAN's. The spectrum is of independent electrons on a finer mesh, with the empty bands raised by HSE06's shift. Tauc's line is fitted where α is 100,000 to 400,000 per cm. The index is at 1550 nm, from that spectrum alone. The index leaves out the defects' absorption, below the Tauc gap or under 0.25 eV in r²SCAN. A nearly gapless cell's index can be a fifth from the others'.", "check_against_measurements": {"summary": "Against measurements on chalcogenide films and glasses, this method's mean error, and its root-mean-square error in a change, were: density 3% low and 4% (32 cases, and 1 with no value); Young's modulus 14% low and 20% (32 cases); index 7% high and 11% (18 cases); dielectric constant κ 4% high and 24% (8 cases, and 2 with no value); Tauc gap 22% low and 29% (27 cases). Over amorphous materials of all sorts, they were 1% high and 2% for 50 bond lengths, and 1% high and 13% for 53 coordination numbers. Between like materials the Tauc gap did no better than predicting no change. There were too few cases to judge dielectric constant κ. No formation energy or thermal conductivity was compared.", "properties": {"density": {"bar": "met", "least_change_taken_as_resolved": "10%"}, "Young's modulus": {"bar": "missed, with an error in a change of 20%, against a bar of 13% and 44% for predicting no change", "least_change_taken_as_resolved": "22%"}, "refractive index": {"bar": "missed, with an error in a change of 11%, against a bar of 3.5% and 22% for predicting no change", "least_change_taken_as_resolved": "13%"}, "mean bond length": {"bar": "missed, with an error in a change of 2.7% among films, against a bar of 2% and 22% for predicting no change", "least_change_taken_as_resolved": "4%"}, "mean coordination number": {"bar": "missed, with an error in a change of 13% (15% among films), against a bar of 10% and 69% for predicting no change", "least_change_taken_as_resolved": "17%"}}, "failed": {"Tauc gap, between like materials": "an error in a change of 29%, against a bar of 9% and 24% for predicting no change"}}, "atoms_in_the_cell": {"Ge": 24, "Sn": 8, "Te": 68}, "density_g_per_cm3": 5.58, "youngs_modulus_gpa": 22.497, "mean_coordination": 2.72, "mean_bond_length_angstrom": 2.754, "formation_energy_ev_per_atom": 0.021, "bulk_modulus_gpa": 20.042, "shear_modulus_gpa": 8.568, "failures": [], "structure_from_the_learned_potential": {"cubic_cell_side_angstrom": 14.929, "positions_angstrom": {"Ge": [[10.344, 10.189, 6.234], [11.718, 14.581, 10.423], [9.699, 0.653, 13.525], [13.837, 6.43, 0.553], [4.172, 13.383, 13.026], [14.235, 9.73, 7.457], [12.722, 13.679, 0.499], [3.003, 0.674, 9.492], [8.935, 3.934, 1.753], [5.025, 10.21, 2.838], [1.552, 4.359, 8.954], [3.007, 3.983, 12.261], [12.506, 6.748, 5.077], [6.619, 2.97, 13.626], [12.156, 9.651, 10.659], [12.375, 10.028, 0.431], [2.505, 10.676, 9.785], [7.561, 4.412, 10.337], [10.472, 13.71, 7.014], [4.11, 13.62, 4.329], [7.251, 11.773, 5.2], [1.506, 3.501, 1.322], [3.998, 10.002, 6.305], [7.517, 3.248, 5.052]], "Sn": [[9.746, 7.357, 0.48], [13.881, 0.853, 7.464], [4.407, 6.54, 9.184], [3.724, 9.452, 13.425], [3.944, 2.694, 6.273], [9.968, 5.797, 7.854], [0.397, 12.864, 12.378], [2.752, 6.991, 2.268]], "Te": [[3.448, 0.966, 13.253], [5.903, 12.668, 2.613], [14.514, 0.516, 14.708], [7.714, 6.133, 2.204], [8.932, 9.653, 13.148], [8.24, 13.047, 9.067], [1.502, 4.752, 6.323], [13.369, 11.995, 2.376], [13.0, 5.858, 7.753], [4.773, 12.677, 6.678], [2.65, 11.933, 14.573], [9.187, 10.228, 0.945], [12.888, 13.845, 5.441], [11.07, 6.213, 11.872], [8.159, 10.562, 7.802], [1.359, 11.369, 7.507], [2.834, 7.212, 6.723], [3.948, 4.321, 1.719], [10.024, 3.789, 5.561], [10.107, 3.924, 10.369], [10.399, 14.667, 1.077], [10.83, 1.064, 8.399], [12.141, 1.252, 12.445], [6.747, 13.31, 13.446], [14.087, 8.923, 5.036], [1.293, 0.937, 2.009], [1.886, 0.469, 7.12], [4.128, 1.211, 3.707], [12.112, 11.263, 7.924], [13.89, 13.42, 9.564], [6.602, 10.802, 12.166], [6.643, 2.101, 11.173], [14.034, 7.933, 9.402], [6.951, 5.22, 7.923], [6.65, 6.416, 11.742], [9.947, 8.082, 10.087], [11.42, 4.055, 2.546], [0.99, 1.216, 11.161], [12.778, 8.291, 13.136], [1.734, 12.819, 3.663], [3.919, 3.308, 9.377], [5.096, 5.218, 13.864], [6.901, 1.406, 6.848], [0.749, 9.94, 11.503], [13.579, 3.001, 5.505], [9.89, 11.565, 4.087], [0.746, 3.935, 13.821], [12.555, 12.186, 13.274], [9.937, 7.703, 5.49], [10.047, 12.684, 11.21], [2.539, 10.162, 3.817], [0.201, 9.98, 0.894], [12.312, 1.143, 3.839], [5.593, 4.996, 5.01], [5.324, 8.611, 0.854], [8.469, 14.456, 5.357], [14.33, 3.042, 9.685], [12.1, 7.816, 2.192], [9.177, 3.494, 14.076], [6.25, 9.044, 4.802], [3.784, 12.937, 10.406], [1.847, 6.16, 10.907], [7.675, 1.93, 2.741], [1.561, 7.618, 14.597], [0.176, 5.216, 2.796], [4.761, 9.446, 9.338], [12.35, 4.202, 14.814], [5.582, 1.145, 0.228]]}}, "structure_relaxed_by_dft": {"cubic_cell_side_angstrom": 15.013, "positions_angstrom": {"Ge": [[10.178, 10.288, 6.556], [11.769, 14.699, 10.518], [9.679, 0.729, 13.503], [14.031, 6.277, 0.489], [4.297, 13.123, 13.18], [14.203, 9.612, 7.683], [12.833, 13.832, 0.349], [3.379, 0.888, 8.916], [9.047, 3.764, 1.711], [5.087, 10.212, 3.166], [1.618, 4.671, 8.594], [3.096, 3.677, 12.2], [12.387, 6.783, 5.077], [6.542, 3.147, 13.655], [12.059, 9.643, 10.8], [12.619, 10.227, 0.612], [2.415, 10.726, 9.996], [7.436, 4.671, 10.352], [10.489, 13.672, 7.176], [4.217, 13.781, 4.503], [7.185, 11.975, 5.543], [1.579, 3.393, 1.128], [4.023, 9.995, 6.707], [7.814, 3.117, 5.077]], "Sn": [[10.231, 7.418, 0.511], [13.831, 0.732, 7.443], [4.617, 6.7, 9.355], [3.876, 9.425, 13.691], [2.078, 2.57, 5.416], [9.993, 5.742, 7.833], [0.448, 12.967, 12.543], [2.699, 6.995, 2.288]], "Te": [[3.549, 0.634, 13.302], [5.986, 12.667, 2.842], [14.598, 0.607, 14.585], [8.005, 6.059, 2.405], [9.271, 9.646, 13.342], [8.081, 13.375, 9.369], [0.98, 6.336, 6.684], [13.588, 12.26, 2.277], [12.963, 5.879, 7.872], [4.834, 12.93, 6.888], [2.586, 11.806, 14.794], [9.546, 10.237, 1.046], [12.805, 13.786, 5.571], [11.139, 6.145, 11.871], [7.993, 10.838, 8.11], [1.316, 11.172, 7.647], [3.637, 7.138, 6.219], [3.966, 4.346, 1.648], [10.305, 3.701, 5.669], [9.911, 3.919, 10.333], [10.481, 14.8, 0.943], [10.942, 1.06, 8.415], [12.129, 1.375, 12.448], [6.897, 13.298, 13.613], [13.971, 8.984, 5.188], [1.457, 0.811, 1.72], [1.648, 0.091, 6.954], [4.206, 1.273, 3.85], [12.119, 11.173, 8.209], [14.073, 13.74, 9.779], [6.776, 10.704, 12.586], [6.191, 2.486, 11.115], [14.045, 7.889, 9.746], [7.044, 5.591, 7.92], [6.548, 6.655, 11.821], [9.978, 8.008, 10.095], [11.588, 3.883, 2.458], [1.522, 1.608, 10.778], [12.436, 8.27, 13.428], [1.902, 12.867, 3.732], [3.776, 3.374, 7.834], [5.067, 5.384, 14.06], [7.02, 1.42, 6.905], [0.605, 9.942, 11.657], [13.722, 2.823, 5.426], [9.93, 11.654, 4.365], [0.83, 3.954, 13.718], [12.671, 12.17, 13.342], [9.888, 7.801, 5.638], [10.049, 12.854, 11.303], [2.619, 10.274, 4.192], [0.42, 9.943, 0.973], [12.319, 1.033, 3.732], [6.3, 5.154, 4.528], [5.299, 8.569, 1.172], [8.56, 14.502, 5.463], [14.63, 3.17, 9.472], [12.526, 7.78, 2.306], [9.165, 3.563, 14.071], [6.32, 9.118, 5.221], [3.427, 13.074, 10.606], [2.134, 5.955, 10.86], [7.834, 1.768, 2.766], [1.567, 7.619, 14.668], [0.152, 4.951, 2.679], [4.732, 9.54, 9.687], [12.28, 4.155, 14.794], [5.55, 1.228, 0.127]]}}, "run_times": ["melt and quench on a learned NEP in LAMMPS, and an anneal on PET-MAD-S 1.6, 6 runs (100 atoms): 1,312 to 1,496 s each on 4 vCPUs (AMD EPYC).", "r²SCAN+rVV10 relaxation in VASP, 6 runs (100 atoms): 696 to 3,464 s each on 16 vCPUs (AMD EPYC, Intel Xeon).", "r²SCAN response to a field in VASP, with no result, 3 runs: 91 to 8,518 s each on 16 vCPUs (AMD EPYC).", "r²SCAN+rVV10 elastic constants in VASP, 6 runs (100 atoms): 749 to 1,378 s each on 16 vCPUs (AMD EPYC, Intel Xeon).", "HSE06 levels in VASP, 4 runs (100 atoms): 212 to 261 s each on 16 vCPUs (AMD EPYC).", "r²SCAN optical spectrum in VASP, 4 runs (100 atoms): 432 to 802 s each on 16 vCPUs (AMD EPYC, Intel Xeon).", "r²SCAN response to a field in VASP (100 atoms): 3,619 s on 16 vCPUs (AMD EPYC).", "r²SCAN+rVV10 force constants in VASP (100 atoms): 664 s on 16 vCPUs (Intel Xeon)."]}